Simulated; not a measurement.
{"formula": "Tl6Si2O7", "space_group": "P-3", "property": "effective masses", "method": {"name": "r²SCAN without spin–orbit coupling or phonons, as the bare bands' conductivity masses, averaged over each edge's carriers at 300 K", "program": "The DFT code and BoltzTraP2 26.3.1", "known_error": "In our tests against HSE06 with spin–orbit coupling, r²SCAN's mean masses were 8% off for the electrons of 12 semiconductors and 13% off for the holes of nine, which were mostly too light."}, "notes": ["A carrier's mass is the harmonic mean over directions.", "The distance to the next band is the least at one k-point, among the states within 0.1 eV of the edge.", "Spin–orbit coupling on its heavy atoms can change the masses markedly.", "Coordinates of k are in the reciprocal axes of the conventional cell.", "The remaining notes are on the crystal's structure and ground state.", "The gap in r²SCAN is typically 20 to 30% too narrow, by our tests."], "values": {"electron_mass_mₑ": 0.44, "electron_masses_by_direction_mₑ": {"in the ab plane": 0.36, "along c": 0.78}, "electron_density_of_states_mass_mₑ": 0.46, "effective_density_of_conduction_states_at_300_K_per_cm3": 7.9e+18, "conduction_bottom_at": "Γ", "distance_to_the_next_conduction_band_eV": 0.39, "hole_mass_mₑ": 1.1, "hole_masses_by_direction_mₑ": {"in the ab plane": 0.8, "along c": 7.8}, "hole_density_of_states_mass_mₑ": 2.0, "effective_density_of_valence_states_at_300_K_per_cm3": 6.8e+19, "valence_top_at": "near k = (0, 0, 0.32)", "distance_to_the_next_valence_band_eV": 0.37}, "structure": {"cell": {"a": 9.735, "c": 7.924}, "sites": [["Tl", "6g", 0.0366, 0.3525, 0.1317], ["Tl", "6g", 0.0527, 0.3597, 0.6204], ["Si", "2d", "1/3", "2/3", 0.3333], ["Si", "2d", "1/3", "2/3", 0.9156], ["O", "2d", "1/3", "2/3", 0.1243], ["O", "6g", 0.1489, 0.5549, 0.3887], ["O", "6g", 0.1496, 0.5522, 0.8593]], "relaxed_in": "r²SCAN", "starting_structure": "a calculated one from the Materials Project"}, "ground_state": {"method": "r²SCAN", "program": "dft", "energy_above_hull_meV_per_atom": 0, "magnetic_order": "none"}, "run_times": {"this_property": ["r²SCAN single point with band energies, 6 runs (30 atoms, 18 k-points): from 14 s (bands at 20 k-points) to 68 s (bands at 320 k-points) on 16 vCPUs (AMD EPYC), summing to 4.2 min.", "r²SCAN single point with band energies (30 atoms, 18 k-points, bands at 1 k-point): 26 s on 4 vCPUs (AMD EPYC).", "BoltzTraP2, band interpolation and Boltzmann transport (30 atoms, 4 bands, 419 irreducible k-points): 8 s on 4 vCPUs (AMD EPYC).", "Together these used 69 vCPU-minutes."]}}